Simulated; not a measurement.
{"material": "amorphous SiO₂/largely crystalline HfO₂ with an oxide layer of 75% Sn and 25% Sr", "family": "dipole layers between amorphous silica and largely crystalline hafnia", "design": {"dopant": "Sr", "codopant": "Sn", "share": 75}, "added_cations_1e14_per_cm2": {"Sn": 5.44, "Sr": 1.81}, "method": "Learned potentials made this structure. NEP89 quenched the two films, and PET-MAD relaxed them, and then, with every mass set to 25 u, melted the middle of the stack at 5000 K, held it at 3200 K for 4.5 ps, cooled it to 1400 K in 9 ps and then to 100 K, and relaxed it. r²SCAN at 500 eV (PAW, Γ point, dipole correction) then relaxed it for up to 12 steps, towards 0.12 eV/Å. Atoms tagged 0 stayed where the potentials put them, and those tagged 2 moved as one body. The undoped stacks' and crystalline oxides' values were calculated beforehand in the DFT code, with the same PAW files. A threshold shift is the vacuum step of a blank, which is the same stack with a layer of HfO₂, less this stack's.", "check_against_measurements": "This method missed its check: for six elements, differences between mean shifts were 0.32 V off, where 0.25 was allowed and predicting no change gives 0.44. That supports a large change's direction, and not its size. The other quantities are unchecked. No measured shift was compared for Sn. Measured with Sr alone, in other stacks: the most negative of five caps of unknown dose (Kirsch et al., Applied Physics Letters, 2008), whose shifts were 0.25 to 0.6 V in size (Sivasubramani et al., VLSI Symposium 2007).", "limits": "There is no silicon channel, gate metal or fixed charge, and the layer was put at the interface by hand. The potentials have no explicit long-range electrostatics. PET-MAD's energies favour large dipoles more than r²SCAN's do, so it probably exaggerates differences between layers. The slab's free faces can set its gap. The melt's height is fixed by an assumed volume for each oxide, which the added thickness mostly repeats.", "note": "This is one small glass. Its step scatters from glass to glass by 0.6 to 1.2 V, depending on the layer, so only the mean of many is a prediction. A state's shares are as the DFT code divides it among the atoms, and another division would give other shares.", "zero_of_the_shifts": "The blank only adds HfO₂ to HfO₂, which should shift nothing, yet its vacuum step lies 0.26 ± 0.05 V from that of the stack with no layer, for an unknown cause. So the zero of these shifts is unsure by about that much, and those from the blank were mostly more negative than the measured ones.", "threshold_shift_of_all_cells_V": {"mean": -0.288, "standard_error": 0.073, "cells": 123, "mean_from_the_stack_with_no_layer": -0.022}, "r2SCAN": {"vacuum_step_hafnia_less_silica_eV": -1.723, "slab_gap_eV": 2.719, "highest_filled_state_shares": {"O": 0.95, "Si": 0.03, "Hf": 0.0, "Sn": 0.0, "Sr": 0.02}, "lowest_empty_state_shares": {"O": 0.58, "Si": 0.03, "Hf": 0.02, "Sn": 0.36, "Sr": 0.01}, "threshold_shift_V": 0.105, "largest_force_left_eV_per_angstrom": 0.06, "dopants": {"Sn": {"effective_coordination_number": 4.89, "oxygen_bond_angstrom": 2.027, "share_of_its_oxygens_on_Si": 0.48, "share_of_its_oxygens_on_Hf": 0.33}, "Sr": {"effective_coordination_number": 5.51, "oxygen_bond_angstrom": 2.532, "share_of_its_oxygens_on_Si": 1.0, "share_of_its_oxygens_on_Hf": 0.0}}, "Si_O_Si_bridges": 41, "oxygens_on_one_Si": 15, "O_O_bonds": 0}, "structure_from_the_learned_potentials": {"cell_angstrom": [10.5, 10.5, 30.0], "elements": "O O O O O O Si Si O Si Si O Si Si O O O Si O O O O O Si O Si O O O O O O Si O O Si Si Si O Si O O O O Si O O O Si O O Si Si Si O Si O O O Si O Si O O O Si O O O Si O O O Hf O Hf O O Hf O O O O O Hf Hf O O O O O O Hf O Hf O O O O Hf O O O O O O Hf Hf Hf Hf O O Hf O O O Hf Hf O O O Hf O O O Hf Hf Hf O Hf O O O Hf Hf O O Hf O O O O O Hf O O O O O O Sn Sr O Sn Sr O O O O Sn Sn O Sn Sn O O", "tags": "0100101101011100000011111000011001011101100101010000111000100011111111112112211222121222121121121111222111121211222221222121222221211211121121111111111111111111111111", "positions_angstrom": [[6.141, 8.973, 7.741], [3.333, 4.971, 13.605], [9.391, 1.949, 9.5], [10.166, 5.298, 6.694], [0.762, 7.521, 10.201], [6.963, 2.756, 8.853], [8.202, 3.384, 9.776], [1.592, 9.203, 12.759], [1.742, 6.793, 5.922], [8.273, 7.748, 14.468], [8.683, 5.002, 7.301], [8.878, 0.473, 11.586], [7.26, 5.02, 15.68], [3.44, 7.196, 16.189], [5.403, 3.307, 6.895], [3.148, 7.397, 8.099], [1.824, 9.548, 8.424], [3.17, 6.574, 6.695], [3.683, 3.306, 8.873], [4.172, 9.455, 9.49], [6.954, 8.771, 14.412], [2.001, 7.38, 15.455], [1.295, 3.377, 10.174], [2.845, 2.86, 10.16], [5.126, 5.562, 11.608], [0.199, 6.823, 6.445], [8.494, 9.266, 7.017], [4.538, 7.1, 5.966], [6.724, 8.22, 5.445], [2.956, 1.254, 10.212], [2.673, 6.053, 11.266], [7.877, 6.436, 7.079], [0.592, 8.653, 9.011], [3.51, 3.483, 11.502], [10.077, 9.801, 9.494], [9.068, 0.474, 9.936], [1.169, 6.607, 11.483], [5.814, 8.898, 15.567], [7.638, 0.006, 9.255], [0.208, 3.606, 11.363], [3.376, 0.505, 17.327], [3.407, 5.007, 6.946], [8.854, 4.558, 8.874], [0.339, 5.208, 11.839], [5.357, 8.448, 6.384], [0.363, 2.314, 12.379], [4.016, 9.436, 6.726], [2.661, 9.522, 13.925], [8.147, 7.855, 6.235], [7.968, 3.675, 6.615], [6.979, 1.038, 6.907], [7.304, 10.127, 7.728], [3.533, 10.357, 10.764], [6.075, 5.603, 10.225], [8.378, 7.313, 12.943], [4.506, 4.257, 7.862], [0.11, 7.644, 7.847], [5.345, 5.358, 8.775], [6.522, 8.923, 17.009], [3.329, 9.028, 8.174], [9.567, 7.525, 5.467], [6.842, 2.643, 7.243], [9.095, 3.572, 11.206], [0.359, 10.216, 12.987], [9.534, 8.52, 15.059], [9.93, 1.016, 12.799], [6.977, 4.291, 10.612], [8.369, 3.978, 15.05], [6.838, 6.973, 10.346], [3.666, 5.023, 12.034], [1.1, 7.655, 12.736], [2.274, 9.508, 11.315], [10.422, 3.593, 24.553], [3.615, 9.406, 18.968], [0.098, 7.695, 20.578], [10.42, 10.284, 23.028], [5.17, 9.166, 22.74], [6.933, 5.583, 20.745], [4.922, 6.582, 20.437], [5.17, 6.444, 22.541], [5.171, 3.914, 22.731], [6.918, 3.594, 24.55], [3.665, 5.622, 16.492], [8.67, 9.169, 22.735], [5.238, 1.492, 20.411], [6.92, 5.032, 23.021], [10.423, 6.4, 24.493], [10.418, 1.15, 24.504], [6.884, 2.693, 20.678], [1.669, 9.164, 22.736], [10.453, 5.158, 20.911], [3.345, 5.254, 20.93], [1.669, 7.692, 24.124], [3.55, 0.073, 20.841], [3.431, 3.898, 18.804], [8.671, 3.919, 22.739], [8.754, 0.062, 18.861], [3.118, 7.714, 20.174], [5.989, 4.916, 14.67], [6.985, 9.444, 18.861], [5.178, 1.193, 22.543], [8.67, 6.446, 22.538], [3.417, 8.84, 24.555], [6.937, 0.081, 20.813], [8.333, 8.095, 19.483], [1.665, 2.388, 18.585], [6.962, 4.118, 19.077], [1.67, 2.445, 24.129], [8.868, 6.446, 20.436], [5.17, 7.693, 24.127], [0.478, 0.043, 16.56], [10.472, 2.504, 20.447], [10.422, 5.03, 23.021], [3.421, 6.397, 24.497], [1.675, 6.441, 22.539], [10.418, 8.841, 24.552], [3.42, 10.278, 23.026], [10.262, 9.203, 19.276], [6.919, 6.4, 24.496], [6.92, 8.842, 24.553], [8.671, 1.198, 22.544], [1.703, 1.251, 20.39], [1.672, 3.912, 22.735], [5.027, 5.192, 19.026], [3.421, 3.591, 24.552], [3.421, 5.03, 23.022], [8.669, 7.696, 24.123], [5.172, 2.446, 24.126], [3.423, 1.149, 24.496], [8.629, 1.434, 20.4], [1.666, 1.192, 22.546], [1.643, 4.996, 18.854], [4.73, 7.726, 15.324], [6.92, 10.284, 23.028], [10.382, 3.694, 18.838], [10.366, 0.064, 20.937], [5.348, 2.709, 18.588], [8.671, 2.446, 24.13], [5.488, 8.3, 19.634], [10.423, 2.763, 16.812], [6.925, 1.151, 24.504], [3.476, 3.113, 16.848], [3.44, 2.579, 20.369], [1.645, 6.356, 20.411], [5.327, 0.22, 18.75], [1.653, 10.1, 19.18], [7.898, 6.502, 15.476], [4.909, 2.287, 14.83], [8.537, 2.741, 18.789], [5.077, 10.348, 15.336], [4.18, 4.191, 15.183], [7.826, 5.034, 12.707], [2.25, 1.744, 14.721], [1.757, 1.579, 16.66], [6.968, 8.853, 11.633], [8.861, 5.186, 18.895], [9.067, 1.32, 14.117], [6.856, 4.553, 17.136], [3.409, 8.11, 17.519], [3.787, 0.688, 13.985], [0.663, 8.64, 16.089], [7.156, 1.388, 16.652], [8.744, 2.19, 15.854], [5.147, 1.472, 16.86], [0.258, 7.943, 17.859], [4.528, 0.153, 12.063]]}, "structure_after_r2SCAN": {"cell_angstrom": [10.5, 10.5, 30.0], "elements": "O O O O O O Si Si O Si Si O Si Si O O O Si O O O O O Si O Si O O O O O O Si O O Si Si Si O Si O O O O Si O O O Si O O Si Si Si O Si O O O Si O Si O O O Si O O O Si O O O Hf O Hf O O Hf O O O O O Hf Hf O O O O O O Hf O Hf O O O O Hf O O O O O O Hf Hf Hf Hf O O Hf O O O Hf Hf O O O Hf O O O Hf Hf Hf O Hf O O O Hf Hf O O Hf O O O O O Hf O O O O O O Sn Sr O Sn Sr O O O O Sn Sn O Sn Sn O O", "tags": "0100101101011100000011111000011001011101100101010000111000100011111111112112211222121222121121121111222111121211222221222121222221211211121121111111111111111111111111", "positions_angstrom": [[6.141, 8.973, 7.741], [3.438, 5.048, 13.546], [9.391, 1.949, 9.5], [10.166, 5.298, 6.694], [0.758, 7.553, 10.225], [6.963, 2.756, 8.853], [8.21, 3.368, 9.775], [1.662, 9.172, 12.734], [1.742, 6.793, 5.922], [8.744, 7.89, 14.204], [8.683, 5.002, 7.301], [8.882, 0.496, 11.57], [7.573, 5.075, 15.316], [3.907, 7.268, 15.955], [5.403, 3.307, 6.895], [3.148, 7.397, 8.099], [1.824, 9.548, 8.424], [3.17, 6.574, 6.695], [3.683, 3.306, 8.873], [4.172, 9.455, 9.49], [7.387, 8.876, 14.179], [2.416, 7.268, 15.336], [1.331, 3.38, 10.169], [2.875, 2.858, 10.172], [5.121, 5.639, 11.516], [0.199, 6.823, 6.445], [8.494, 9.266, 7.017], [4.538, 7.1, 5.966], [6.724, 8.22, 5.445], [2.975, 1.249, 10.252], [2.659, 6.0, 11.17], [7.877, 6.436, 7.079], [0.592, 8.653, 9.011], [3.568, 3.486, 11.494], [10.077, 9.801, 9.494], [9.076, 0.478, 9.928], [1.195, 6.602, 11.468], [6.195, 8.953, 15.28], [7.638, 0.006, 9.255], [0.241, 3.598, 11.349], [3.706, 0.7, 16.988], [3.407, 5.007, 6.946], [8.854, 4.558, 8.874], [0.342, 5.213, 11.829], [5.357, 8.448, 6.384], [0.405, 2.305, 12.344], [4.016, 9.436, 6.726], [2.617, 9.551, 14.009], [8.147, 7.855, 6.235], [7.968, 3.675, 6.615], [6.979, 1.038, 6.907], [7.304, 10.127, 7.728], [3.598, 10.358, 10.757], [6.12, 5.56, 10.208], [8.88, 7.614, 12.643], [4.506, 4.257, 7.862], [0.11, 7.644, 7.847], [5.345, 5.358, 8.775], [6.852, 8.976, 16.737], [3.329, 9.028, 8.174], [9.567, 7.525, 5.467], [6.842, 2.643, 7.243], [9.138, 3.574, 11.174], [0.424, 10.178, 12.786], [9.97, 8.516, 15.002], [10.0, 0.988, 12.738], [6.973, 4.229, 10.632], [8.638, 3.964, 14.756], [7.026, 6.85, 10.385], [3.704, 5.049, 11.963], [1.253, 7.607, 12.75], [2.431, 9.434, 11.347], [10.785, 3.811, 24.219], [3.984, 9.574, 18.677], [0.443, 7.926, 20.288], [10.784, 10.501, 22.694], [5.534, 9.383, 22.406], [7.305, 5.796, 20.436], [5.297, 6.763, 20.128], [5.533, 6.661, 22.207], [5.534, 4.131, 22.397], [7.282, 3.812, 24.217], [4.292, 5.757, 16.392], [9.034, 9.386, 22.401], [5.566, 1.695, 20.082], [7.284, 5.25, 22.687], [10.786, 6.617, 24.159], [10.782, 1.368, 24.171], [7.212, 2.888, 20.297], [2.033, 9.381, 22.402], [10.813, 5.373, 20.561], [3.68, 5.479, 20.598], [2.033, 7.909, 23.791], [3.941, 0.28, 20.532], [3.761, 4.116, 18.443], [9.035, 4.136, 22.405], [9.132, 0.252, 18.529], [3.504, 7.904, 19.825], [6.264, 4.958, 14.36], [7.372, 9.621, 18.538], [5.541, 1.41, 22.21], [9.034, 6.663, 22.204], [3.781, 9.057, 24.221], [7.304, 0.276, 20.479], [8.749, 8.271, 19.057], [1.955, 2.551, 18.346], [7.317, 4.332, 18.75], [2.034, 2.662, 23.796], [9.228, 6.669, 20.106], [5.533, 7.91, 23.794], [0.876, 0.102, 16.464], [10.784, 2.719, 20.182], [10.786, 5.248, 22.688], [3.784, 6.614, 24.163], [2.038, 6.658, 22.205], [10.782, 9.058, 24.218], [3.784, 10.495, 22.693], [10.668, 9.404, 18.914], [7.283, 6.618, 24.162], [7.284, 9.059, 24.22], [9.035, 1.416, 22.21], [2.058, 1.453, 20.088], [2.036, 4.129, 22.401], [5.416, 5.332, 18.771], [3.785, 3.808, 24.218], [3.785, 5.247, 22.688], [9.033, 7.913, 23.789], [5.535, 2.664, 23.792], [3.786, 1.366, 24.162], [8.985, 1.616, 20.056], [2.03, 1.409, 22.213], [1.98, 5.196, 18.536], [5.118, 7.785, 14.96], [7.284, 10.501, 22.695], [10.739, 3.906, 18.584], [10.719, 0.263, 20.593], [5.62, 2.892, 18.154], [9.034, 2.663, 23.796], [5.899, 8.486, 19.372], [10.761, 2.92, 16.532], [7.288, 1.369, 24.17], [3.426, 3.408, 16.527], [3.805, 2.786, 20.036], [1.99, 6.597, 20.05], [5.679, 0.379, 18.438], [2.062, 10.285, 18.935], [8.26, 6.509, 14.973], [5.127, 2.356, 14.739], [8.896, 2.918, 18.422], [5.412, 10.381, 15.045], [4.475, 4.296, 15.004], [8.141, 5.37, 12.414], [2.441, 1.791, 14.424], [2.037, 1.763, 16.403], [7.13, 8.878, 11.51], [9.19, 5.373, 18.595], [9.251, 1.205, 14.126], [7.216, 4.727, 16.814], [3.903, 8.34, 17.165], [3.954, 0.681, 13.897], [1.224, 8.741, 15.842], [7.501, 1.358, 16.485], [9.041, 2.29, 15.743], [5.532, 1.507, 16.596], [0.884, 8.057, 17.667], [4.629, 0.14, 12.028]]}, "run_times": ["melt and quench of 2 cells with the learned potential PET-MAD, 64 runs (166 atoms): 2,169 to 5,450 s each on 4 vCPUs (AMD EPYC, Intel Xeon).", "r²SCAN relaxation, 127 runs (166 atoms): 110 to 1,096 s each on 16 vCPUs (AMD EPYC, Intel Xeon).", "HSE06 single point, 4 runs (166 atoms): 696 to 1,161 s each on 16 vCPUs (Intel Xeon)."]}